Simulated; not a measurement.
{"formula": "La4AgC", "space_group": "C2/c", "property": "Bader charges", "method": {"name": "r²SCAN, with Bader's analysis of the density", "program": "our DFT code", "known_error": "In our tests on over 100 crystals, our DFT code's and VASP's mean charges of an element differed by 0.01 e in the median, and by about 0.3 e at most, in perchlorates, where our DFT code's match a calculation with all the electrons."}, "notes": ["Sites are numbered by element in the order of the structure's list, and are given only where an element's atoms differ by 0.05 e or more.", "A Bader charge is not an oxidation state: in a salt it's usually smaller, and in an alloy it also counts how the atoms share the space.", "Our own script averages the atoms' charges, and gives any maximum of the density on a bond between two like atoms of a non-metal or metalloid to those atoms.", "Electrons between the atoms, as in an electride, count as an atom's unless the density has a maximum there.", "The remaining notes are on the crystal's structure and ground state.", "r²SCAN can give a metal moments that are too large, or that the real one lacks, and can choose the wrong order."], "structure": {"cell": {"a": 14.721, "b": 6.536, "c": 7.506, "beta": 106.97}, "sites": [["La", "8f", 0.0939, 0.0946, 0.947], ["La", "8f", 0.1843, 0.4341, 0.6577], ["Ag", "4e", 0, 0.3655, 0.25], ["C", "4c", 0.25, 0.25, 0]], "relaxed_in": "r²SCAN", "starting_structure": "a calculated one from the Alexandria database"}, "values": {"mean_charges_e": {"La": 0.86, "Ag": -1.49, "C": -1.97}, "charges_of_unlike_sites_e": {"La1": 0.67, "La2": 1.06}, "mean_basin_volumes_Å3": {"La": 29.4, "Ag": 36.8, "C": 18.2}}, "ground_state": {"method": "r²SCAN", "program": "our DFT code", "energy_above_hull_meV_per_atom": 71, "magnetic_order": "ferromagnetic", "kind_of_order_is_decided_in_this_method": false}, "run_times": {"this_property": ["Our DFT code, r²SCAN single point with Bader charges (12 atoms, 280 k-points, spin-polarised): 61 s on 16 vCPUs (AMD EPYC)."]}}